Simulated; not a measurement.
{"formula": "Cs3ZnBr5", "space_group": "I4/mcm", "property": "electric field gradients and quadrupole couplings", "method": {"name": "r²SCAN+rVV10", "program": "dft", "known_error": "In our tests on 74 crystals, 83 quadrupole couplings of various elements lay typically 10% from the measured ones, and within 25% four times in five, though small ones can be far off."}, "notes": ["The gradients are for atoms at rest. Vzz is the tensor's principal value of largest size. A coupling is the size of eQVzz/h, for the isotope's tabulated quadrupole moment Q (Stone, IAEA, INDC(NDS)-0833, 2021). A site's number counts its element's sites in the structure's order.", "The remaining notes are on the crystal's structure and ground state.", "The gap of a halide in r²SCAN+rVV10 is typically 25 to 35% too narrow, by our tests."], "values": {"sites": {"Cs1": {"Vzz_1e21_V_per_m2": -3.14, "asymmetry": 0.0, "isotope": "133Cs", "quadrupole_coupling_size_MHz": 0.26, "highest_NQR_line_MHz": 0.056}, "Cs2": {"Vzz_1e21_V_per_m2": -6.48, "asymmetry": 0.08, "isotope": "133Cs", "quadrupole_coupling_size_MHz": 0.537, "highest_NQR_line_MHz": 0.115}, "Zn": {"Vzz_1e21_V_per_m2": -0.33, "asymmetry": 0.0, "isotope": "67Zn", "quadrupole_coupling_size_MHz": 0.987, "highest_NQR_line_MHz": 0.296}, "Br1": {"Vzz_1e21_V_per_m2": 1.04, "asymmetry": 0.0, "Vzz_axis": "along c (towards a neighbouring Cs)", "isotope": "79Br", "quadrupole_coupling_size_MHz": 7.75, "highest_NQR_line_MHz": 3.88}, "Br2": {"Vzz_1e21_V_per_m2": 21.5, "asymmetry": 0.04, "Vzz_axis": "towards a neighbouring Zn", "isotope": "79Br", "quadrupole_coupling_size_MHz": 161, "highest_NQR_line_MHz": 80.4}}}, "structure": {"cell": {"a": 9.485, "c": 15.068}, "sites": [["Cs", "4a", 0, 0, 0.25], ["Cs", "8h", 0.1578, 0.6578, 0], ["Zn", "4b", 0, 0.5, 0.25], ["Br", "4c", 0, 0, 0], ["Br", "16l", 0.145, 0.645, 0.3435]], "relaxed_in": "r²SCAN+rVV10", "starting_structure": "a calculated one from the Materials Project"}, "ground_state": {"method": "r²SCAN+rVV10", "program": "dft", "energy_above_hull_meV_per_atom": 0, "magnetic_order": "none"}, "notes_on_the_results": {"notes": ["By Löwdin's projections, Br1's p orbital along the axis of Vzz holds 1.83 electrons, and the two across it 1.82 each on average; Br2's p orbital along the axis of Vzz holds 1.75 electrons, and the two across it 1.87 each on average. These counts move charge from anions to cations, so they compare only between sites with like neighbours, and to about 0.03 electron. In our tests an imbalance of under 0.2 electron followed the gradient poorly."]}, "run_times": {"this_property": ["r²SCAN+rVV10 single point with electric field gradients (18 atoms, 75 k-points): 11 s on 16 vCPUs (AMD EPYC).", "r²SCAN+rVV10 single point (18 atoms, 75 k-points): 14 s on 16 vCPUs (AMD EPYC).", "Together these used 6.7 vCPU-minutes."]}}